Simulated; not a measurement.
{"formula": "HfWMn4", "space_group": "F-43m", "property": "magnetic moments under pressure", "method": {"name": "r²SCAN, from cells of slightly less and more volume with the shape and atoms relaxed, at 0 K", "program": "dft", "known_error": "In our tests of r²SCAN on three strongly magnetic metals, the net moment's fall with pressure was within 12% of the measured one in two of them, but three times too small in YFe₂, and in 29 crystals whose d ln m/d ln V was 1 or more, another meta-GGA found no magnetic order in half, and typically differed by a factor of two in the rest."}, "notes": ["r²SCAN can give V, Cr or Mn moments that are too large, or that the real metal lacks, and may then make it far too soft. In one test, on ten metals in which a third or more of the atoms were of those elements and had at least 1 μB, three bulk moduli were 24 to 43% below the measured ones, and the rest within 18%.", "The values leave out spin–orbit coupling.", "The remaining notes are on the crystal's structure and ground state.", "r²SCAN can give a metal moments that are too large, or that the real one lacks, and can choose the wrong order."], "caution": "The crystal's structure or ground state is in some doubt; see the notes after the results.", "values": {"log_moment_slope_with_log_volume": 1.6, "hydrostatic_bulk_modulus_GPa": 114}, "structure": {"cell": {"a": 7.058}, "sites": [["Hf", "4a", 0, 0, 0], ["W", "4c", 0.25, 0.25, 0.25], ["Mn", "16e", 0.6248, 0.6248, 0.6248]], "relaxed_in": "r²SCAN", "starting_structure": "a calculated one from the Alexandria database"}, "ground_state": {"method": "r²SCAN", "program": "dft", "energy_above_hull_meV_per_atom": 116, "magnetic_order": "antiferromagnetic"}, "notes_on_the_results": {"notes": ["With 2% less and more volume (steps of 0.02 in ln V), and the shape and atoms relaxed, in the same magnetic order, the pressure changes by +2.32 and −2.23 GPa, which is a bulk modulus of 114 GPa.", "The integral of the spin density's size, which is 2.25 μB per atom, changes by −3.35% when squeezed and by +3.03% when stretched, so d ln m/d ln V is 1.60.", "The remaining notes are on the crystal's structure and ground state.", "In its magnetic order, a distortion strains the crystal by up to 1.1% and shifts atoms by up to 0.04 Å, which is averaged out in the structure that is given."]}, "run_times": {"this_property": ["r²SCAN relaxation in a fixed cell, 6 runs (12 atoms, 500 k-points, spin-polarised): from 46 s (3 steps) to 2.4 min (2 steps) on 16 vCPUs, summing to 8.6 min."]}}